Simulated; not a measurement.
{"formula": "KAgMn2Br6", "space_group": "C2/c", "property": "electric field gradients and quadrupole couplings", "method": {"name": "r²SCAN+U+rVV10 (U = 1.7 eV on Mn)", "program": "dft", "known_error": "In our tests on 74 crystals, none a known magnet or with a U, 83 quadrupole couplings lay typically 10% from the measured ones, but small ones can be far off, and in four salts with nearly degenerate d orbitals Fe's Mössbauer splittings were mostly 1.6 to 3 times too large."}, "notes": ["The gradients are for atoms at rest. Vzz is the tensor's principal value of largest size. A coupling is the size of eQVzz/h, for the isotope's tabulated quadrupole moment Q (Stone, IAEA, INDC(NDS)-0833, 2021). A site's number counts its element's sites in the structure's order.", "The gradients are those of the magnetic state, whose order, uneven filling of the orbitals or slight distortion can give a site a gradient or an asymmetry that the structure's symmetry forbids. Where it makes a site's atoms differ, the largest is given. An NQR line leaves out the hyperfine field of that order, which would split it.", "The remaining notes are on the crystal's structure and ground state.", "In our tests on five chlorides and bromides, the gap in r²SCAN with a U was up to 1.5 eV too narrow.", "r²SCAN+U+rVV10 can choose the wrong magnetic order, or give one to a crystal that really has none."], "caution": "Some of these results are doubtful; see the notes after them.", "values": {"sites": {"K": {"Vzz_1e21_V_per_m2": -1.16, "asymmetry": 0.36, "isotope": "39K", "quadrupole_coupling_size_MHz": 1.7, "highest_NQR_line_MHz": 0.865}, "Ag": {"Vzz_1e21_V_per_m2": -9.37, "asymmetry": 0.15}, "Mn": {"Vzz_1e21_V_per_m2": -1.28, "asymmetry": 0.98, "isotope": "55Mn", "quadrupole_coupling_size_MHz": 10.2, "highest_NQR_line_MHz": 2.71}, "Br1": {"Vzz_1e21_V_per_m2": 18.0, "asymmetry": 0.2, "Vzz_axis": "at 15° to its shortest bond (to Mn)", "isotope": "79Br", "quadrupole_coupling_size_MHz": 134, "highest_NQR_line_MHz": 67.6}, "Br2": {"Vzz_1e21_V_per_m2": 20.1, "asymmetry": 0.64, "Vzz_axis": "at 29° to its shortest bond (to Mn)", "isotope": "79Br", "quadrupole_coupling_size_MHz": 150, "highest_NQR_line_MHz": 80.1}, "Br3": {"Vzz_1e21_V_per_m2": -17.5, "asymmetry": 0.75, "Vzz_axis": "at 90° to its shortest bond (to Mn)", "isotope": "79Br", "quadrupole_coupling_size_MHz": 131, "highest_NQR_line_MHz": 71.2}}}, "structure": {"cell": {"a": 14.282, "b": 12.227, "c": 7.75, "beta": 110.48}, "sites": [["K", "4e", 0, 0.1433, 0.25], ["Ag", "4e", 0, 0.7809, 0.25], ["Mn", "8f", 0.1886, 0.4349, 0.2274], ["Br", "8f", 0.1251, 0.0613, 0.6566], ["Br", "8f", 0.1401, 0.2559, 0.0649], ["Br", "8f", 0.121, 0.4117, 0.4932]], "relaxed_in": "r²SCAN+U+rVV10 (U = 1.7 eV on Mn)", "starting_structure": "a calculated one from the Alexandria database"}, "ground_state": {"method": "r²SCAN+U+rVV10", "program": "dft", "energy_above_hull_meV_per_atom": 95, "magnetic_order": "antiferromagnetic"}, "notes_on_the_results": {"notes": ["By Löwdin's projections, Br1's p orbital along the axis of Vzz holds 1.80 electrons, and the two across it 1.93 each on average; Br2's p orbital along the axis of Vzz holds 1.77 electrons, and the two across it 1.92 each on average; Br3's p orbital along the axis of Vzz holds 1.96 electrons, and the two across it 1.83 each on average. These counts move charge from anions to cations, so they compare only between sites with like neighbours, and to about 0.03 electron. In our tests an imbalance of under 0.2 electron followed the gradient poorly.", "Where the asymmetry is near 1, Vzz's sign and axis say little.", "The remaining notes are on the crystal's structure and ground state.", "The crystal's relaxation moved far from the starting structure."]}, "run_times": {"this_property": ["r²SCAN+U+rVV10 single point with electric field gradients (20 atoms, 75 k-points, spin-polarised): 2.4 min on 16 vCPUs (Intel Xeon).", "r²SCAN+U+rVV10 single point (20 atoms, 75 k-points, spin-polarised): 51 s on 16 vCPUs (AMD EPYC).", "Together these used 51 vCPU-minutes."]}}